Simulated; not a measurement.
{"formula": "HgInS", "space_group": "C2/m", "property": "electric field gradients and quadrupole couplings", "method": {"name": "r²SCAN+rVV10", "program": "dft", "known_error": "These runs use's own PAW data, which differ from the ground state's."}, "notes": ["The gradients are for atoms at rest. Vzz is the tensor's principal value of largest size. A coupling is the size of eQVzz/h, for the isotope's tabulated quadrupole moment Q (Stone, IAEA, INDC(NDS)-0833, 2021).", "Spin–orbit coupling is left out, which can move the gradients at and beside Hg and In. In our tests it moved some heavy elements' by next to nothing, and Bi's in Bi₂Se₃ by over half.", "We haven't compared a gradient at Hg with measurement, so the known error doesn't cover it.", "The remaining notes are on the crystal's structure and ground state.", "Without spin–orbit coupling, a narrow gap in r²SCAN+rVV10 of a compound of Sb, Te, Hg or Tl can be too wide as well as too narrow."], "structure": {"cell": {"a": 11.023, "b": 3.853, "c": 8.397, "beta": 111.39}, "sites": [["Hg", "4i", 0.1252, 0, 0.4401], ["In", "4i", 0.1028, 0, 0.9429], ["S", "4i", 0.3283, 0, 0.1978]], "relaxed_in": "r²SCAN+rVV10", "starting_structure": "a calculated one from the Alexandria database"}, "values": {"sites": {"Hg": {"Vzz_1e21_V_per_m2": -5.42, "asymmetry": 0.15, "Vzz_axis": "along a", "isotope": "201Hg", "quadrupole_coupling_size_MHz": 50.7, "highest_NQR_line_MHz": 25.4}, "In": {"Vzz_1e21_V_per_m2": -15.1, "asymmetry": 0.56, "isotope": "115In", "quadrupole_coupling_size_MHz": 282, "highest_NQR_line_MHz": 45.8}, "S": {"Vzz_1e21_V_per_m2": -4.24, "asymmetry": 0.03, "isotope": "33S", "quadrupole_coupling_size_MHz": 7.12, "highest_NQR_line_MHz": 3.56}}}, "ground_state": {"method": "r²SCAN+rVV10", "program": "dft", "energy_above_hull_meV_per_atom": 82, "magnetic_order": "none"}, "run_times": {"this_property": ["r²SCAN+rVV10 single point with electric field gradients (6 atoms, 240 k-points): 26 s on 4 vCPUs (Intel Xeon)."]}}